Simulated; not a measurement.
{"formula": "MgPtAl5", "space_group": "P4/mmm", "property": "optical response and colour of a metal", "method": {"name": "r²SCAN", "program": "dft", "known_error": "In our tests on 21 metals, its reflectance near 633 nm missed the measured one by 4 percentage points in the median, but by 19 to 28 in copper, TiN and AuAl₂, and in an earlier test by 38 in VN."}, "notes": ["The spectrum is that of independent particles, without local fields or spin–orbit coupling. The free electrons' damping isn't calculated, but taken as 0.1 eV. The transitions between bands are smeared by 0.1 eV, and their lifetimes, which would smooth peaks and dips, are left out.", "A reflectance is a flat surface's at normal incidence, and the colour is that of its mirror reflection in daylight. They and ε are means over polarisations. The film is free-standing and has that mean ε, and the sunlight is AM1.5G. The sphere is far smaller than the wavelength, and a value for a range is a mean over photon energy. The dip is the lowest clear local minimum from 390 to 750 nm, and its place is only rough.", "The lowest plasmon is taken as the first energy at which ε₁ rises through zero with an ε₂ under 2, or under 5 if that zero is sharp. The strongest peak of energy loss can lie far higher. Over 8 eV ε₁ often grazes zero, so the plasmon can be many eV wide, and another zero could have counted. Its energy hasn't been tested against measurement."], "values": {"unscreened_plasma_energy_of_free_electrons_eV": 6.23, "least_unscreened_plasma_energy_over_polarisations_eV": 5.89, "polarisation_of_plasmon_and_onset": "none, as they are those of the mean ε", "lowest_plasmon_eV": 16.03, "interband_onset_eV": null, "reflectance_percent": {"450 nm": 71, "550 nm": 75, "633 nm": 72, "650 nm": 72}, "permittivity_at_633_nm": {"ε1": -19, "ε2": 32}, "dip_in_reflectance": {"wavelength_nm": 720, "reflectance_percent": 71}, "interband_ε2": {"0.5 eV": 43, "0.75 eV": 67, "1 eV": 57, "1.25 eV": 59, "1.5 eV": 42, "2 eV": 30, "3 eV": 12, "5 eV": 4.4}, "plasmonic_quality_−ε1/ε2_at_633_nm": 0.59, "colour_CIELAB": {"L*": 89, "a*": -3, "b*": 2, "C*": 3}, "sunlight_absorbed_by_an_opaque_piece_percent": 27, "daylight_through_a_10_nm_film_percent": 14, "width_of_hyperbolic_range_eV": 0.0, "absorption_of_a_small_sphere_in_water_um2_per_um3": {"400 to 700 nm": 10, "700 to 1350 nm": 2.8}, "mean_interband_ε2_from_800_to_2500_nm": 56}, "structure": {"cell": {"a": 4.218, "c": 6.787}, "sites": [["Mg", "1a", 0, 0, 0], ["Pt", "1b", 0, 0, 0.5], ["Al", "1c", 0.5, 0.5, 0], ["Al", "4i", 0, 0.5, 0.2902]], "relaxed_in": "r²SCAN", "starting_structure": "a calculated one from the Alexandria database"}, "ground_state": {"method": "r²SCAN", "program": "dft", "energy_above_hull_meV_per_atom": 68, "magnetic_order": "none"}, "notes_on_the_results": {"notes": ["The free electrons' plasma energy is 6.23 eV (6.4 across c and 5.9 along c). With the transitions between bands, the lowest plasmon lies at 16.03 eV, where the mean ε₁ rises through zero and ε₂, with the free electrons' part, is 0.44.", "Up to 8 eV, the mean ε₂ of the transitions between bands has a local peak of 67 at 0.8 eV. It is already over 1 at 0.3 eV, the lowest energy that is looked at, so no onset is given. A clear window, in which it stays under 1 just above the plasmon, is looked for only where the plasmon lies under 5 eV.", "At 633 nm, by axis, ε is −13 + 32i across c and −30 + 33i along c. Depending on the polarisation, it reflects 69% across c and 79% along c, a contrast of 10 points.", "The absorption of a small sphere of it in water has no strong, clear peak between 0.5 and 5 eV, but rises to 92 μm² per μm³ by 5 eV. The sphere's plasmon needs ε₁ near −3.5 and a small ε₂."]}, "run_times": {"this_property": ["r²SCAN single point with independent-particle optics (7 atoms, 500 k-points, 66 bands, k·p interpolation between the k-points): 57 s on 4 vCPUs (AMD EPYC)."]}}